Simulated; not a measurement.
{"formula": "Tl3Ag2PaSe6", "space_group": "C2/m", "property": "orbital make-up of the electronic states", "method": {"name": "r²SCAN+rVV10, with Löwdin's projections of the states", "program": "our DFT code", "known_error": "In our tests on 61 crystals, our DFT code and VASP agreed within 0.05 eV on a centre and 1 point on a share nine times in ten, but another choice of orbitals often changes a share by 10 to 60% of itself, and typically moves a centre by 0.1 eV, or by 0.3 for an early metal's d and 0.7 for a metal's p."}, "notes": ["Our DFT code projects the states on free atoms' orbitals, made orthogonal by Löwdin's method, and our own script averages over energy, so counts and shares are approximate.", "A shell's centre is the mean energy of the middle 80% of its filled states, over all its element's atoms, and its marks are the means around their 10% and 90% points. Its count includes its share of the bonds, so a formally empty shell has one too.", "Energies are from the Fermi level, and states are counted down to −12 eV, or −17 for Tl 6s, Tl 6p, Pa 6d and Se 4p. A shell may have gaps between its marks, so its centre is a mean and needn't be a level. Weight in a distant band can pull a mark far out, and the centre too.", "In reality the 5f states of Pa are much changed by spin–orbit coupling and by correlation, which are left out, so their figures are only a rough guide.", "Densities of states are of both spins, and are converged to about 5%, except beside narrow peaks and in dips. Those at the Fermi level are averaged over about 0.1 eV, so beside a steep edge they take in its tail.", "The rest of the states lies in shells that aren't named, such as most elements' outer s, or in no orbital, as between the atoms. Most metals' empty p shells aren't projected on, so their neighbours' counts and shares take in part of that weight.", "The d shell of Pa is wide enough to take in part of the neighbours' states, so its weight in the filled states and at the Fermi level can be too high.", "These states are calculated without spin–orbit coupling, which would split Se 4p and Tl 6p.", "The remaining notes are on the crystal's structure and ground state.", "Few compounds of Pa have been made, so a missing competing phase is likelier than usual."], "structure": {"cell": {"a": 7.233, "b": 11.364, "c": 8.212, "beta": 109.51}, "sites": [["Tl", "2a", 0, 0, 0], ["Tl", "4g", 0, 0.3458, 0], ["Ag", "4h", 0, 0.1761, 0.5], ["Pa", "2d", 0, 0.5, 0.5], ["Se", "4i", 0.2189, 0, 0.6815], ["Se", "8j", 0.2161, 0.3303, 0.7212]], "relaxed_in": "r²SCAN+rVV10", "starting_structure": "a calculated one from the Alexandria database"}, "values": {"filled_shells": {"Tl 6s": {"electrons_per_atom": 1.8, "centre_eV": -4.69, "lower_mark_eV": -6.5, "upper_mark_eV": -0.9}, "Tl 6p": {"electrons_per_atom": 1.0, "centre_eV": null, "lower_mark_eV": null, "upper_mark_eV": -1.0}, "Ag 4d": {"electrons_per_atom": 9.7, "centre_eV": -4.1, "lower_mark_eV": -4.8, "upper_mark_eV": -2.4}, "Pa 6d": {"electrons_per_atom": 2.8, "centre_eV": null, "lower_mark_eV": null, "upper_mark_eV": -1.2}, "Pa 5f": {"electrons_per_atom": 1.7, "centre_eV": -1.23, "lower_mark_eV": -2.8, "upper_mark_eV": -0.3}, "Se 4p": {"electrons_per_atom": 4.4, "centre_eV": -2.43, "lower_mark_eV": -5.0, "upper_mark_eV": -0.7}}, "states_at_the_fermi_level_per_eV_per_atom": 0.46, "mean_states_per_eV_per_atom_in_ranges_from_the_fermi_level": {"−1.5 to 0 eV": 0.65, "−0.3 to 0 eV": 0.46, "0 to 0.3 eV": 0.5, "0 to 1.5 eV": 0.34}, "shares_at_the_fermi_level_percent": {"Se 4p": 58, "Ag 4d": 13, "Pa 5f": 9, "Tl 6s": 8, "Tl 6p": 6, "Pa 6d": 3, "the rest": 4}, "states_at_the_fermi_level_per_eV_per_atom_of_its_element": {"Tl 6s": 0.15, "Tl 6p": 0.11, "Ag 4d": 0.34, "Pa 6d": 0.16, "Pa 5f": 0.48, "Se 4p": 0.53}}, "ground_state": {"method": "r²SCAN+rVV10", "program": "our DFT code", "energy_above_hull_meV_per_atom": 32, "magnetic_order": "none"}, "notes_on_the_results": {"notes": ["Part of Tl 6p lies far down, among the s bands, which pull its lower mark down to −12.7 eV, and can pull its centre too, which comes out at −4.63 eV, so neither is given as a value.", "Part of Pa 6d lies far down, among the s bands, which pull its lower mark down to −12.9 eV, and can pull its centre too, which comes out at −4.31 eV, so neither is given as a value.", "Within 1.5 eV of the Fermi level the density of states, per eV and atom and averaged over about 0.1 eV, is highest (1.83) at the upper end of that range. Unaveraged, it is under 0.002, as in a gap or a very light band, from about +0.47 to +1.17 eV."]}, "run_times": {"this_property": ["Our DFT code, r²SCAN+rVV10 single point with density of states (12 atoms, 180 k-points, 1,089-point k-mesh for the density of states): 37 s on 16 vCPUs (AMD EPYC)."]}}